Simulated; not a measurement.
{"formula": "ZrSn2", "space_group": "Fddd", "property": "dilute substitutional solute", "of": {"solute": "Al"}, "method": {"name": "r²SCAN supercell, relaxed in a fixed cell and corrected for its strain", "program": "dft", "known_error": "In pure non-magnetic metals, plain r²SCAN missed 22 measured heats of solution by 0.13 eV on average and up to 0.5, 32 changes of volume by 0.6 Å³ and up to 3.8, with transition metals' the worst, and 18 bindings with a vacancy by 0.07 eV and up to 0.2, and all three heats at saturation were 0.3 to 0.7 eV too high; no compound was checked."}, "notes": ["One atom of Al took the place of one of Sn or Zr in a supercell of 48 atoms that repeats every 11.2 Å, and the atoms were relaxed in the fixed cell. Each of two unlike sites was calculated.", "The values leave out spin–orbit coupling."], "caution": "Some of these results are doubtful; see the notes after them.", "values": {"replaces": "Sn", "heat_of_solution_from_its_element_eV": 0.06, "chemical_potential_of_the_replaced_atom_for_that_heat_from_its_element_eV": -0.11, "heat_of_solution_at_saturation_eV": 0.43, "change_of_volume_Å3_per_solute_atom": -5.6}, "structure": {"origin_choice": 2, "cell": {"a": 5.692, "b": 9.658, "c": 9.952}, "sites": [["Zr", "8a", 0.125, 0.125, 0.125], ["Sn", "16f", 0.125, 0.456, 0.125]], "relaxed_in": "r²SCAN", "starting_structure": "a calculated one from the Materials Project"}, "ground_state": {"method": "r²SCAN", "program": "dft", "energy_above_hull_meV_per_atom": 0, "magnetic_order": "none"}, "notes_on_the_results": {"notes": ["Its heat of solution on Sn is 0.06 eV, counted from fcc Al (space group Fm-3m). That is for the growth of the host that favours the solute most, with a chemical potential, counted from the element at 0 K, of −0.11 eV for Sn, in equilibrium with solid Zr₅Sn₄ from the Materials Project. The heat would be 2.10 eV on Zr, in the growth that favours each. So those differences needn't be site preferences. The Al prefers the site of Sn to that of Zr by 2.27 eV where the host is grown poorest in Sn, and the site of Sn to that of Zr by 1.93 eV where it is poorest in Zr. At saturation the heat on Sn is 0.43 eV, with chemical potentials, counted from the elements at 0 K, of −0.37 eV for Al and −0.11 eV for Sn, in equilibrium with solid ZrAl₂ from the Materials Project. The higher the heat at saturation, the less dissolves.", "With the Al on Sn, relaxing moves the nearest atoms: 5 Zr by under 0.01 Å; 5 Sn by 0.10 Å inwards on average. The Al stays on the site, and as nearest neighbours has 5 Sn at 2.89 to 3.20 Å and 5 Zr at 2.96 to 3.30 Å. By the cell's stress and the host's bulk modulus, each atom of Al would shrink the crystal by 5.6 Å³, or 24% of a mean atom's volume. This state has no moments, and no run started with one on the solute.", "On Zr the Al would change the volume by +4.6 Å³, ends 0.72 Å off the site, and has 7 Sn at 2.78 to 3.18 Å and 1 Zr at 3.28 Å.", "No site between the atoms was calculated. Each cell was relaxed again after the Al had been pushed 0.3 Å off its place, so that no symmetry could hold it. That lowered the cell's energy by 0.03 eV for the lone Al on Zr, and the results above are for that form. A lower form may still have been missed. Zero-point motion and the entropy of vibrations are left out.", "The remaining notes are on the crystal's structure and ground state.", "Learned potentials relaxed some other structures of this formula and put them higher, and DFT didn't calculate them, so one may still be lower."]}, "run_times": {"this_property": ["Choice of a supercell: 3 s on 16 vCPUs (AMD EPYC).", "r²SCAN single point, 3 runs (6 atoms, 10×10×10 k-mesh): 19 s each on 4 vCPUs, summing to 57 s.", "r²SCAN single point, 6 runs (48 atoms): from 41 s (16 k-points, spin-polarised) to 2.9 min (5×5×5 k-mesh) on 16 vCPUs (AMD EPYC), summing to 9.6 min.", "r²SCAN relaxation in a fixed cell, 7 runs (48 atoms, 16 k-points): from 27 s (4 steps) to 77 s (8 steps) on 16 vCPUs (AMD EPYC), summing to 5.2 min.", "Together these used 4.0 vCPU-hours.", "Its runs, timed or not, include those on the perfect crystal, but not any shared ones behind its elements' energies and its competing phases."]}}